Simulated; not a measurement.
{"material": "amorphous Hf₅₅La₃₆Ta₉ oxide", "nominal_atomic_percent": {"Hf": 19.2, "La": 12.57, "O": 65.1, "Ta": 3.14}, "how_its_cells_were_made": "The learned potential PET-MAD-S 1.6 cooled 6 melts of about 102 atoms (starting temperature 4100 to 4500 K) at 91 to 99 K/ps, with its pressure corrected to DFT's, to 45% of their starting temperature, and then to 300 K in a few ps. VASP, in r²SCAN+rVV10 without spin, then relaxed each glass's atoms and volume at 0 K. Springs kept the hot anions from pairing. So fast a quench leaves more disorder than a real glass has, and the composition may really crystallise or unmix.", "cell": "Number 6 of 6. One cell's values scatter about the glass's.", "atoms_in_the_cell": {"Hf": 20, "La": 13, "O": 67, "Ta": 3}, "structure": {"method": "A learned potential's quench, last relaxed in r²SCAN+rVV10 by our DFT code.", "cubic_cell_side_angstrom": 11.246, "positions_angstrom": {"Hf": [[4.88, 2.49, 0.75], [10.54, 10.89, 1.92], [8.02, 11.05, 10.79], [1.49, 1.64, 10.47], [5.79, 8.7, 6.77], [3.36, 10.29, 8.59], [4.27, 6.68, 4.54], [8.08, 10.81, 7.67], [3.15, 9.67, 5.25], [3.45, 2.74, 8.46], [7.96, 5.46, 10.15], [6.29, 8.15, 9.99], [2.23, 3.41, 5.66], [9.9, 2.31, 4.35], [9.78, 2.48, 0.27], [9.89, 4.89, 2.23], [8.67, 8.12, 1.11], [6.5, 1.98, 9.23], [7.3, 1.63, 2.43], [6.17, 5.32, 1.92]], "La": [[8.53, 9.52, 4.44], [5.5, 9.26, 2.4], [0.09, 9.37, 9.92], [2.44, 0.94, 3.09], [9.24, 7.48, 7.7], [0.29, 5.3, 10.3], [5.61, 1.07, 5.22], [9.42, 3.12, 7.99], [0.41, 0.06, 6.76], [2.29, 4.41, 2.29], [5.71, 4.9, 7.37], [0.93, 8.0, 2.58], [2.11, 6.8, 7.42]], "O": [[2.85, 1.96, 0.89], [10.14, 0.4, 3.73], [4.85, 8.86, 8.7], [0.57, 4.78, 6.53], [4.42, 10.47, 6.72], [0.1, 1.14, 0.66], [7.8, 2.13, 4.31], [1.06, 0.12, 9.14], [0.34, 5.71, 3.23], [8.78, 0.78, 1.2], [7.23, 7.29, 5.98], [8.54, 7.54, 10.2], [9.5, 6.83, 5.23], [2.09, 1.99, 7.1], [9.65, 9.79, 0.36], [9.67, 4.46, 4.46], [7.34, 8.84, 8.18], [7.52, 8.21, 2.73], [9.34, 10.67, 9.24], [4.42, 4.35, 1.45], [6.4, 6.38, 9.05], [9.46, 2.86, 2.33], [9.58, 5.38, 8.91], [0.16, 7.43, 8.61], [1.18, 10.31, 2.0], [6.78, 3.41, 1.39], [4.93, 3.08, 10.0], [5.26, 1.66, 2.61], [5.1, 6.79, 2.76], [8.48, 1.85, 10.11], [3.32, 4.4, 7.24], [0.93, 7.78, 0.16], [2.14, 9.4, 7.21], [2.66, 6.23, 9.74], [7.03, 10.96, 3.18], [7.3, 3.89, 9.04], [5.16, 8.61, 4.8], [0.85, 2.85, 4.16], [10.3, 1.88, 6.24], [6.68, 11.14, 9.19], [2.79, 8.06, 4.09], [8.01, 4.64, 6.48], [2.57, 9.2, 10.09], [6.3, 1.11, 0.11], [5.28, 2.4, 7.51], [3.57, 2.37, 4.7], [0.26, 4.12, 1.1], [2.14, 3.42, 9.82], [4.08, 10.8, 3.86], [4.68, 8.05, 0.09], [9.64, 9.84, 6.65], [9.99, 6.66, 1.31], [3.43, 0.89, 9.43], [10.98, 2.8, 9.89], [9.13, 4.44, 0.22], [2.78, 5.23, 4.6], [6.93, 6.41, 0.48], [7.76, 1.52, 7.49], [6.92, 10.34, 6.03], [0.71, 7.37, 5.54], [2.63, 6.57, 1.47], [7.05, 9.38, 0.25], [4.4, 7.04, 6.63], [1.61, 10.84, 4.89], [10.03, 9.04, 2.68], [5.92, 5.29, 4.87], [7.93, 5.42, 3.0]], "Ta": [[11.15, 5.78, 5.09], [7.83, 5.67, 4.97], [2.86, 7.5, 11.05]]}}, "density": {"method": "The volume that VASP's r²SCAN+rVV10 gave after the learned potential's quench.", "known_error": "It was 4% from the measured density (root mean square) in 45 oxide glasses and dense films.", "g_per_cm3": 8.16}, "thermal_conductivity": {"method": "Calculated by the harmonic theory of Allen and Feldman, in r²SCAN+rVV10 without spin, by our plane-wave PAW DFT code. That relaxed the cell's atoms again at its volume, to 0.003 eV/Å, and found its force constants by perturbation theory, at 500 eV and Γ. They were interpolated to 4×4×4 wavevectors, with the long-ranged forces of the Born charges. A mode's diffusivity sums its couplings to the others by the heat flux, and we gave that sum's delta function a Gaussian's standard deviation of 0.97 meV, which is four spacings of the lower half of the modes. The modes have Bose–Einstein statistics, and the structure is frozen at every temperature. Anharmonicity, the long free paths of sound waves, any electrons' heat and a film's interfaces are left out.", "known_error": "It usually reads low, and it failed its check on films. For about 55 bulk oxide glasses at room temperature, it gave a median 0.8 of the measured value, and 0.65 to 1.1 for eight in ten. About a quarter of those were measured as diffusivities, which we multiplied by our own heat capacities. For 19 oxide and nitride films the median was 0.8 too, but that range was 0.5 to 1.6, and it predicted the changes between one laboratory's films no better than assuming none. In–Zn and In–Ga–Zn oxides read 0.45 to 0.75, and no oxide of Hf or Zr could be checked. Other temperatures are nearly unchecked, and the cold values can be much lower still, as Si₃N₄'s was at 100 K.", "at_300_k_w_per_m_k": 0.768, "along_x_y_and_z_at_300_k_w_per_m_k": [0.78, 0.748, 0.777], "by_temperature_w_per_m_k": {"100 K": 0.403, "150 K": 0.542, "200 K": 0.645, "250 K": 0.718, "300 K": 0.768, "400 K": 0.83, "500 K": 0.863, "600 K": 0.883}}, "dielectric_response": {"method": "Perturbation theory in r²SCAN+rVV10 by our DFT code, on a shifted 2×2×2 mesh, with the ions' part from the harmonic modes at Γ. One soft mode can dominate that part in a cell.", "known_error": "These weren't themselves checked against measurements. In 356 oxide cells both constants were a median 2% above those of a method in VASP, whose static constant erred by about 25% against measured oxides. That one was 1.6 to 1.8 times too high for five of nine films with much La or Zr, and only 0.4 to 0.6 of the four highest measured constants, those of Nb₂O₅, SrTa₂O₆, LaLuO₃ and a bismuth borate.", "electronic_dielectric_constant": 4.29, "static_dielectric_constant": 24.2, "mean_born_charges_e": {"Hf": 4.87, "La": 4.26, "O": -2.51, "Ta": 5.18}}, "run_times": ["r²SCAN+rVV10 relaxation, perturbation theory with a field and Allen–Feldman sums in our DFT code (103 atoms): 856 s on 16 vCPUs (AMD EPYC)."]}